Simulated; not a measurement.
{"formula": "SiH", "space_group": "P-3m1", "property": "lattice thermal conductivity", "of": {"temperature_K": 300}, "method": {"name": "the phonons' Boltzmann equation with three-phonon, four-phonon and isotope scattering, and wave-like tunnelling between branches, on forces from r²SCAN+rVV10", "program": "The DFT code, and phono3py 4.13, with our own scripts for the force constants, the four-phonon rates and the isotopes' scattering", "known_error": "In our test of r²SCAN+rVV10 near 300 K on 14 crystals of layers or chains, and none of molecules, it was typically a factor of 1.4 from the measured value, and mostly too high. None of those was a metal or a magnet, or held hydrogen. Our first tests had four-phonon rates from the quartic constants alone. With this record's method, on r²SCAN's or r²SCAN+rVV10's forces from the DFT code, 68 crystals' conductivities near 300 K lay a median of 12% above their measured values, and missed them by a factor of 1.3 on average. Most of those have no molecular ion."}, "notes": ["The conductivity is a mean over directions, for the perfect lattice as it is at 0 K, whether or not that survives to this temperature.", "The force constants were fitted to the forces in 108 randomly displaced supercells, with Born charges found by perturbation theory with r²SCAN.", "Across weak bonds the value is the least sure: in three layered crystals, other random supercells moved it by 11 to 24%, and the ratio of the best direction to the worst by up to 37%.", "The strongest bonds set the cubic forces' share, which says little of a loosely held atom.", "The carriers' medians are weighted by the heat that each mode carries, and that of the free path needn't be the product of the other two. These medians follow whichever modes still carry the heat, so more scattering can raise them.", "The carriers' speed along a direction is only its part that way, and the figures that name no direction are of the mean.", "Branches are counted from the lowest at each wavevector.", "The phonons' mesh has 3,757 wavevectors, and a listed mode's share of the heat is that of all its equivalent wavevectors together. The modes nearest Γ also stand for the longer waves that the mesh misses, so their shares, and those of the lowest frequencies, depend on the mesh. The four-phonon rates are sampled at random, so the lifetime and share of a mode that is scattered mostly that way can be far off.", "Tunnelling between branches is in the conductivity, and is left out of the shares of the heat and of the medians.", "The grains' walls are taken to scatter every phonon. The values by axis within one grain include tunnelling.", "Hydrogen's zero-point motion is large, and its effect on the force constants is left out. In our test, r²SCAN gave LiH 1.5 times its measured conductivity, and NaH 3 times a pressed pellet's.", "Wavevectors q are in the reciprocal axes of the conventional cell.", "The remaining notes are on the crystal's structure and ground state.", "The gap in r²SCAN+rVV10 is typically 20 to 30% too narrow, by our tests."], "structure": {"cell": {"a": 3.869, "c": 4.992}, "sites": [["Si", "2d", "1/3", "2/3", 0.0717], ["H", "2d", "1/3", "2/3", 0.3706]], "relaxed_in": "r²SCAN+rVV10", "starting_structure": "a measured one from the Crystallography Open Database"}, "values": {"conductivity_W_per_m_K": 14, "conductivity_by_axis_W_per_m_K": {"a": 19, "b": 19, "c": 4.0}, "isotopically_pure_conductivity_W_per_m_K": 14, "conductivity_in_100_nm_grains_W_per_m_K": 8.8, "conductivity_by_axis_within_one_100_nm_grain_W_per_m_K": {"a": 12, "b": 12, "c": 2.8}, "frequency_below_which_heat_is_carried_in_100_nm_grains_cm-1": {"50%": 120, "90%": 439}, "percent_of_heat_by_the_lowest_three_branches_in_100_nm_grains": 81, "lattice_thermal_diffusivity_mm2_per_s": 9.6, "isochoric_heat_capacity_MJ_per_m3_K": 1.48, "heat_carriers": {"median_free_path_nm": 27, "median_speed_km_per_s": 4.1, "median_lifetime_ps": 6.7, "percent_of_heat_capacity_that_carries_half_the_heat": 2.7}, "heat_carriers_along_the_best_direction": {"median_speed_km_per_s": 3.6, "median_lifetime_ps": 7.0, "percent_of_heat_capacity_that_carries_half_the_heat": 1.4}, "heat_carriers_along_the_worst_direction": {"median_speed_km_per_s": 1.8, "median_lifetime_ps": 5.3, "percent_of_heat_capacity_that_carries_half_the_heat": 2.6}, "frequency_below_which_heat_is_carried_cm-1": {"50%": 78, "90%": 379}, "percent_of_heat_by_frequency_cm-1": {"0 to 50": 20, "50 to 100": 40, "100 to 150": 19, "150 to 200": 9, "200 to 250": 0, "250 to 300": 0, "300 to 350": 0, "350 to 400": 4, "400 to 450": 2, "450 to 500": 3, "over 500": 3}, "percent_of_heat_by_branch": {"1": 13, "2": 47, "3": 27, "4": 5, "5": 3, "6": 0, "7 to 12": 4}, "modes_that_carry_the_most_heat": [{"branch": 2, "at": "q = (1/17, 0, 0)", "equivalent_wavevectors": 6, "frequency_cm-1": 32, "speed_km_per_s": 5.2, "lifetime_ps": 240, "percent_of_heat": 9.4}, {"branch": 3, "at": "q = (1/17, 0, 0)", "equivalent_wavevectors": 6, "frequency_cm-1": 53, "speed_km_per_s": 8.8, "lifetime_ps": 50, "percent_of_heat": 5.7}, {"branch": 3, "at": "q = (1/17, 0, 1/13)", "equivalent_wavevectors": 6, "frequency_cm-1": 54, "speed_km_per_s": 8.5, "lifetime_ps": 30, "percent_of_heat": 2.7}, {"branch": 3, "at": "q = (0, 1/17, 1/13)", "equivalent_wavevectors": 6, "frequency_cm-1": 55, "speed_km_per_s": 8.5, "lifetime_ps": 28, "percent_of_heat": 2.5}, {"branch": 2, "at": "q = (0, 1/17, 1/13)", "equivalent_wavevectors": 6, "frequency_cm-1": 33, "speed_km_per_s": 4.9, "lifetime_ps": 74, "percent_of_heat": 2.2}, {"branch": 2, "at": "q = (1/17, 0, 1/13)", "equivalent_wavevectors": 6, "frequency_cm-1": 35, "speed_km_per_s": 5.0, "lifetime_ps": 66, "percent_of_heat": 2.0}, {"branch": 2, "at": "q = (1/17, 1/17, 0)", "equivalent_wavevectors": 6, "frequency_cm-1": 54, "speed_km_per_s": 5.0, "lifetime_ps": 72, "percent_of_heat": 2.0}, {"branch": 2, "at": "q = (1/17, 1/17, 1/13)", "equivalent_wavevectors": 12, "frequency_cm-1": 56, "speed_km_per_s": 4.9, "lifetime_ps": 37, "percent_of_heat": 1.8}], "heat_capacity_weighted_anharmonic_linewidth_percent_of_frequency": 0.96, "cubic_forces_at_classical_thermal_displacements_percent_of_harmonic": 18, "four_phonon_percent_of_heat_carrying_phonons_scattering": 21, "tunnelling_percent_of_conductivity": 1}, "ground_state": {"method": "r²SCAN+rVV10", "program": "dft", "energy_above_hull_meV_per_atom": 49, "magnetic_order": "none"}, "notes_on_the_results": {"notes": ["The isotopes' scattering is by Tamura's formula, with each atom's density of modes from our own sum over 83,333 wavevectors, in place of phono3py's widths.", "The four-phonon rates are our own sum of the golden rule. Beside the quartic constants, their amplitude has the cubic ones in second order, which cancel much of the quartic term where stiff bonds swing.", "Resonances, which the three-phonon rates already count, are subtracted from the four-phonon ones, and a rate that then falls below zero is set to zero.", "The conductivity would be 34% higher without four-phonon scattering, and 9% lower in the relaxation-time approximation.", "Our own correction for the longest sound waves, which phono3py's mesh samples poorly, gives 11% of the conductivity.", "By the fitted force constants, the lowest optical mode at Γ is 395 cm⁻¹, moving the atoms mostly along c, with 97% of its kinetic energy on Si; and the lowest mode of the waves that double the cell, at A, is 51 cm⁻¹, moving the atoms mostly perpendicular to c, with 98% of its kinetic energy on Si. A mode can be low because its atoms are heavy, so these shares needn't show which atom is held most loosely.", "A separate calculation of its harmonic spectrum, by frozen waves, found no imaginary mode at its own wavevectors.", "The remaining notes are on the crystal's structure and ground state.", "Its volume ends 6% smaller and its cell's c ends 8% shorter than in the measured structure from which it began. The calculation leaves out thermal and zero-point expansion."]}, "run_times": {"this_property": ["Drawing of randomly displaced supercells: 1 s on 4 vCPUs (AMD EPYC).", "r²SCAN+rVV10 single point, 42 runs: from 3 s (28 atoms, 20 k-points) to 8 s (32 atoms, 12 k-points) on 16 vCPUs, summing to 3.7 min.", "r²SCAN+rVV10 single point, 70 runs: from 6 s (16 atoms, 3×3×3 k-mesh) to 10 s (28 atoms, 12 k-points) on 4 vCPUs (AMD EPYC), summing to 9.6 min.", "r²SCAN DFPT permittivity and Born charges with their ground state (4 atoms, 288 k-points, 972-point k-mesh for the density and further k-points of its own for the field's response): 18 s on 4 vCPUs (AMD EPYC).", "phono3py and our own script, phonon Boltzmann transport with three-phonon scattering and randomly sampled four-phonon processes, after a fit of force constants to given forces (4 atoms, 3,757 three-phonon q-points): 16 min on 16 vCPUs (AMD EPYC).", "Together these used 5.9 vCPU-hours."]}}